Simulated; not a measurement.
{"formula": "FeZrTaO6", "space_group": "P4_2nm", "property": "a calculation that gave no result", "of": {"calculation": "magnetocrystalline anisotropy", "settings": {"functional": "r2SCAN", "self-consistent": false}}, "method": {"name": "magnetocrystalline anisotropy, for the crystal as relaxed in r²SCAN+U (U = 2.5 eV on Fe)", "program": "dft"}, "notes": ["The remaining notes are on the crystal's structure and ground state.", "In our tests on oxides, the gap in r²SCAN with a U missed measured ones by 0.5 eV on average, and was about as often too wide as too narrow.", "r²SCAN+U can choose the wrong magnetic order, or give one to a crystal that really has none."], "structure": {"cell": {"a": 4.749, "c": 9.354}, "sites": [["Fe", "2a", 0, 0, 0], ["Zr", "2a", 0, 0, 0.3316], ["Ta", "2a", 0, 0, 0.666], ["O", "4c", 0.1894, 0.1894, 0.8307], ["O", "4c", 0.1964, 0.1964, 0.5092], ["O", "4c", 0.2026, 0.2026, 0.1631]], "relaxed_in": "r²SCAN+U (U = 2.5 eV on Fe)", "starting_structure": "a calculated one from the Alexandria database"}, "ground_state": {"method": "r²SCAN+U", "program": "dft", "energy_above_hull_meV_per_atom": 41, "magnetic_order": "antiferromagnetic"}, "notes_on_the_results": {"notes": ["The anisotropy is not settled, since the spins' response to spin–orbit coupling comes out unstable. An unstable response may be the method's fault, or the calculated collinear order may be no minimum."]}, "run_times": {"this_calculation": ["r²SCAN single point with force-theorem magnetic anisotropy, stopped by an error, 3 runs (36 atoms, 45 k-points, spin-polarised): 87 s to 5.1 min each on 16 vCPUs, summing to 8.4 min."]}}